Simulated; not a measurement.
{"material": "amorphous Ti₀.₇Sc₀.₃O₁.₈₅ on In₂AsP", "family": "amorphous insulators on silicon, germanium and other cubic channels", "design": {"channel": "In2AsP", "host": "Ti", "guest": "Sc", "share": 0.3, "nitrogen": 0}, "what": "one cell of amorphous Ti₀.₇Sc₀.₃O₁.₈₅", "formula": "Sc12Ti28O74", "method": "Quenched from the melt with the learned potential PET-MAD, which also gave the vibrations, and relaxed with its cell in r²SCAN (our DFT code). The gap with vibrations is from one snapshot, so its difference from the gap at rest is noisy. A gap is at Γ. It passes over one filled level for every 20 anions, and up to as many empty ones that are spread over fewer than ten atoms. Our DFT code is version 0.2.0, and VASP is version 6.6.1, in our patched build r10. PET-MAD gives forces in two ways, as the gradient of its energy and by a quicker direct prediction, which needn't agree with it. This cell was quenched with the gradient, and the glasses in the method's own check against measurements with the direct forces. The optical permittivity is from r²SCAN in VASP.", "check_against_measurements": {"summary": "This method failed its check, against internal photoemission from one group on 12 channels and photoemission from seven groups on silicon. Between channels, a change in the insulator's conduction edge over the channel's valence edge was 0.68 eV off (root mean square), where 0.5 was allowed and predicting no change gives 0.70. A change of insulator was 0.69 eV off for electrons, against 0.64, and 0.87 for holes, against 0.92. Without silica, both were about twice as far off as predicting no change. Against internal photoemission, the conduction edges of insulators other than silica lay 0.5 eV too low on silicon, on average, and 0.5 eV too high on germanium. Barriers for holes were 0.7 eV too high on average, and Al₂O₃'s and HfO₂'s on silicon 0.9 to 2.3 eV too high. Nine of the alloy channels weren't compared, SiGe among them. The channel's gap, which the barrier for electrons subtracts, is unchecked, as are the density, the permittivity and the bonds.", "properties": {}}, "caveats": ["By our own rule, a cell is partly crystallised if its cations' strongest Bragg peak is over half a perfect crystal's. Glassy ones have 0.15 to 0.4 of it, and some lie between.", "The hybrid's gaps of these glasses can miss those of real films by about 2 eV either way. Silica's is 9.9 eV against a measured 8.9 (Afanas'ev and Stesmans, 2000)."], "quench_ps": 14.7, "partly_crystallised": false, "density_g_cm3": 3.494, "optical_permittivity_zz": 4.59, "gap_ev": {"r2scan": 3.459, "hse06": 4.668, "dielectric_dependent_pbe0": 5.122, "dielectric_dependent_pbe0_with_vibrations": 4.898}, "cations": {"Sc": {"anions_around": 6.417, "median_bond_angstrom": 2.123}, "Ti": {"anions_around": 5.286, "median_bond_angstrom": 1.905}}, "largest_force_left_ev_angstrom": 0.058, "structure_from_learned_potential": {"lattice_angstrom": [[11.355, 0.0, 0.0], [0.0, 11.355, 0.0], [0.0, 0.0, 11.355]], "sites_fractional": [["O", 0.4265, 0.5642, 0.8106], ["O", 0.2847, 0.394, 0.8202], ["O", 0.8886, 0.2334, 0.7612], ["Ti", 0.9242, 0.6137, 0.6876], ["Sc", 0.3416, 0.3734, 0.1915], ["O", 0.2937, 0.7178, 0.1629], ["O", 0.3758, 0.2267, 0.6919], ["Ti", 0.0266, 0.1785, 0.0653], ["Ti", 0.3703, 0.7048, 0.7348], ["O", 0.0951, 0.274, 0.7318], ["Sc", 0.9765, 0.314, 0.5808], ["O", 0.7949, 0.5593, 0.383], ["O", 0.6215, 0.2897, 0.9059], ["Sc", 0.6295, 0.6057, 0.7805], ["Ti", 0.5188, 0.7252, 0.4964], ["Sc", 0.6817, 0.719, 0.0533], ["Ti", 0.0253, 0.8179, 0.4573], ["O", 0.484, 0.4355, 0.269], ["Ti", 0.3215, 0.4901, 0.938], ["O", 0.2269, 0.4438, 0.0733], ["O", 0.7196, 0.9396, 0.213], ["O", 0.2574, 0.9906, 0.2826], ["Ti", 0.2421, 0.2246, 0.7823], ["Ti", 0.805, 0.295, 0.2439], ["O", 0.3786, 0.7998, 0.8653], ["O", 0.8733, 0.2166, 0.1063], ["O", 0.5594, 0.8567, 0.0493], ["Sc", 0.0029, 0.9258, 0.9576], ["O", 0.6784, 0.7555, 0.87], ["Ti", 0.2386, 0.7813, 0.9996], ["O", 0.5254, 0.1592, 0.3896], ["O", 0.8057, 0.3592, 0.5804], ["O", 0.9978, 0.7009, 0.3408], ["O", 0.6339, 0.5628, 0.9625], ["O", 0.616, 0.1727, 0.7096], ["Ti", 0.6089, 0.4147, 0.0107], ["Ti", 0.6426, 0.0437, 0.2992], ["O", 0.8169, 0.4313, 0.8502], ["O", 0.9174, 0.42, 0.223], ["O", 0.2417, 0.6327, 0.9495], ["O", 0.146, 0.8442, 0.884], ["O", 0.891, 0.2052, 0.3503], ["O", 0.4616, 0.0877, 0.9578], ["Ti", 0.0678, 0.4194, 0.1206], ["O", 0.0975, 0.3739, 0.4742], ["O", 0.3322, 0.296, 0.3699], ["O", 0.771, 0.9077, 0.698], ["O", 0.7943, 0.6387, 0.1642], ["O", 0.7453, 0.049, 0.435], ["O", 0.5712, 0.9832, 0.5697], ["Ti", 0.9009, 0.587, 0.2657], ["Ti", 0.1717, 0.6643, 0.2585], ["O", 0.6896, 0.405, 0.1435], ["O", 0.7261, 0.0705, 0.9236], ["Ti", 0.5931, 0.1317, 0.8626], ["O", 0.1838, 0.7919, 0.3692], ["O", 0.5682, 0.9605, 0.8172], ["O", 0.0584, 0.5827, 0.1682], ["O", 0.3351, 0.9248, 0.0472], ["Sc", 0.447, 0.8119, 0.2036], ["Ti", 0.7281, 0.9045, 0.8461], ["O", 0.7688, 0.609, 0.654], ["Sc", 0.7917, 0.0459, 0.0916], ["O", 0.4188, 0.7957, 0.3801], ["O", 0.6842, 0.3603, 0.3637], ["O", 0.2358, 0.5262, 0.3182], ["O", 0.3493, 0.0382, 0.482], ["O", 0.6881, 0.163, 0.2057], ["O", 0.6061, 0.4487, 0.6989], ["O", 0.9919, 0.9428, 0.7617], ["O", 0.4445, 0.4209, 0.0319], ["O", 0.2582, 0.2023, 0.9442], ["Ti", 0.7121, 0.9221, 0.5465], ["Ti", 0.9153, 0.0649, 0.4355], ["Ti", 0.3742, 0.0927, 0.3235], ["Ti", 0.3185, 0.104, 0.0485], ["O", 0.8331, 0.8854, 0.9801], ["O", 0.9777, 0.1263, 0.5713], ["Sc", 0.4902, 0.1372, 0.576], ["Ti", 0.469, 0.9156, 0.9388], ["O", 0.9917, 0.4667, 0.7006], ["Sc", 0.7037, 0.4884, 0.5267], ["O", 0.318, 0.4783, 0.5684], ["Sc", 0.425, 0.4092, 0.6846], ["O", 0.1838, 0.076, 0.7457], ["O", 0.1628, 0.0722, 0.0988], ["O", 0.5276, 0.6909, 0.6606], ["Sc", 0.6375, 0.5442, 0.2715], ["Ti", 0.0257, 0.099, 0.7428], ["O", 0.0118, 0.1076, 0.9161], ["Ti", 0.1114, 0.9597, 0.2083], ["O", 0.1057, 0.279, 0.1798], ["O", 0.369, 0.1906, 0.174], ["O", 0.0058, 0.7085, 0.5846], ["O", 0.2126, 0.6976, 0.7158], ["O", 0.1434, 0.8812, 0.5662], ["O", 0.8923, 0.9021, 0.497], ["O", 0.0217, 0.3479, 0.9825], ["Ti", 0.2912, 0.8792, 0.4736], ["O", 0.1056, 0.8319, 0.1083], ["O", 0.5638, 0.6805, 0.1885], ["O", 0.5618, 0.5795, 0.4426], ["Ti", 0.9555, 0.3646, 0.8304], ["Ti", 0.2431, 0.4177, 0.4442], ["Sc", 0.7237, 0.3182, 0.7358], ["O", 0.9729, 0.7085, 0.8028], ["O", 0.9669, 0.0199, 0.1245], ["O", 0.0275, 0.9761, 0.3489], ["Ti", 0.5259, 0.3238, 0.3839], ["O", 0.4857, 0.9894, 0.2594], ["O", 0.5152, 0.3305, 0.5387], ["O", 0.66, 0.7923, 0.469], ["O", 0.367, 0.8005, 0.5875], ["Ti", 0.0886, 0.8012, 0.7215]]}, "structure_after_r2scan": {"lattice_angstrom": [[11.507, 0.171, 0.063], [0.171, 11.179, -0.09], [0.063, -0.09, 11.322]], "sites_fractional": [["O", 0.4293, 0.5574, 0.8086], ["O", 0.2879, 0.3905, 0.8194], ["O", 0.8886, 0.2347, 0.7576], ["Ti", 0.9284, 0.6214, 0.6925], ["Sc", 0.3422, 0.3795, 0.1961], ["O", 0.2995, 0.7118, 0.1636], ["O", 0.3812, 0.2141, 0.7012], ["Ti", 0.0231, 0.1767, 0.064], ["Ti", 0.3758, 0.6996, 0.7358], ["O", 0.0946, 0.2729, 0.7333], ["Sc", 0.9801, 0.3161, 0.5837], ["O", 0.7879, 0.5668, 0.3732], ["O", 0.6076, 0.2977, 0.8972], ["Sc", 0.6351, 0.6044, 0.7826], ["Ti", 0.5252, 0.7375, 0.5031], ["Sc", 0.6839, 0.7212, 0.0549], ["Ti", 0.03, 0.8181, 0.4571], ["O", 0.4826, 0.4326, 0.2804], ["Ti", 0.3201, 0.4859, 0.9409], ["O", 0.2262, 0.4351, 0.0712], ["O", 0.717, 0.9336, 0.2056], ["O", 0.2519, 0.0034, 0.2773], ["Ti", 0.241, 0.2208, 0.7834], ["Ti", 0.8053, 0.298, 0.2406], ["O", 0.3812, 0.7949, 0.8689], ["O", 0.866, 0.2194, 0.103], ["O", 0.5589, 0.8581, 0.047], ["Sc", 0.0056, 0.9273, 0.9559], ["O", 0.6913, 0.7548, 0.8711], ["Ti", 0.242, 0.7826, 0.9996], ["O", 0.5228, 0.1543, 0.3902], ["O", 0.8109, 0.363, 0.5779], ["O", 0.0008, 0.7003, 0.3431], ["O", 0.6276, 0.5664, 0.9644], ["O", 0.6199, 0.1664, 0.7047], ["Ti", 0.6044, 0.4184, 0.0129], ["Ti", 0.6391, 0.0397, 0.2965], ["O", 0.8051, 0.4319, 0.8498], ["O", 0.9163, 0.423, 0.2215], ["O", 0.2421, 0.6307, 0.9486], ["O", 0.1523, 0.8482, 0.8854], ["O", 0.8866, 0.2031, 0.3469], ["O", 0.4499, 0.0886, 0.9523], ["Ti", 0.0675, 0.4186, 0.1211], ["O", 0.0991, 0.3779, 0.4776], ["O", 0.3275, 0.286, 0.3715], ["O", 0.772, 0.9145, 0.6976], ["O", 0.8114, 0.6521, 0.1512], ["O", 0.7425, 0.0451, 0.4323], ["O", 0.5677, 0.9661, 0.5618], ["Ti", 0.9003, 0.5935, 0.2619], ["Ti", 0.1757, 0.6635, 0.2543], ["O", 0.6861, 0.4081, 0.1462], ["O", 0.7103, 0.0768, 0.929], ["Ti", 0.582, 0.1349, 0.8581], ["O", 0.1886, 0.7913, 0.3673], ["O", 0.5666, 0.9587, 0.8152], ["O", 0.0614, 0.5828, 0.1667], ["O", 0.3378, 0.9217, 0.0519], ["Sc", 0.4467, 0.8151, 0.2014], ["Ti", 0.7282, 0.908, 0.8463], ["O", 0.7747, 0.6147, 0.6593], ["Sc", 0.789, 0.0474, 0.0908], ["O", 0.4249, 0.8019, 0.3815], ["O", 0.6839, 0.3635, 0.3711], ["O", 0.2384, 0.5183, 0.3135], ["O", 0.3472, 0.0379, 0.4804], ["O", 0.6858, 0.1631, 0.2106], ["O", 0.6105, 0.452, 0.6866], ["O", 0.9955, 0.9424, 0.7608], ["O", 0.4436, 0.4287, 0.0409], ["O", 0.2461, 0.2023, 0.9453], ["Ti", 0.7165, 0.9173, 0.5444], ["Ti", 0.9119, 0.0651, 0.4353], ["Ti", 0.3679, 0.1009, 0.3237], ["Ti", 0.311, 0.1029, 0.0485], ["O", 0.8367, 0.8983, 0.9744], ["O", 0.9794, 0.1274, 0.5683], ["Sc", 0.4892, 0.1282, 0.5759], ["Ti", 0.4686, 0.9149, 0.9365], ["O", 0.988, 0.4681, 0.7086], ["Sc", 0.7129, 0.5002, 0.5277], ["O", 0.3187, 0.4717, 0.5706], ["Sc", 0.4276, 0.4037, 0.687], ["O", 0.1848, 0.0711, 0.7443], ["O", 0.1552, 0.0607, 0.0837], ["O", 0.5333, 0.6993, 0.6685], ["Sc", 0.6283, 0.5436, 0.2793], ["Ti", 0.0279, 0.0992, 0.7396], ["O", 0.0057, 0.1095, 0.9133], ["Ti", 0.1093, 0.9601, 0.2075], ["O", 0.0988, 0.2722, 0.1786], ["O", 0.362, 0.1949, 0.1694], ["O", 0.0123, 0.7072, 0.5869], ["O", 0.2195, 0.6959, 0.715], ["O", 0.1455, 0.879, 0.567], ["O", 0.8947, 0.902, 0.4983], ["O", 0.0147, 0.3512, 0.9844], ["Ti", 0.2941, 0.878, 0.4745], ["O", 0.1104, 0.8256, 0.1127], ["O", 0.5686, 0.6823, 0.19], ["O", 0.5598, 0.5844, 0.4512], ["Ti", 0.9454, 0.3668, 0.834], ["Ti", 0.2433, 0.415, 0.4462], ["Sc", 0.7225, 0.3146, 0.7281], ["O", 0.9808, 0.712, 0.8089], ["O", 0.9649, 0.0214, 0.1282], ["O", 0.0275, 0.974, 0.3513], ["Ti", 0.5328, 0.32, 0.3897], ["O", 0.4823, 0.9929, 0.2544], ["O", 0.5098, 0.3173, 0.5438], ["O", 0.6746, 0.7805, 0.472], ["O", 0.3685, 0.7994, 0.5889], ["Ti", 0.0958, 0.8003, 0.7197]]}, "run_times": ["r²SCAN and HSE06 on the channel's crystal in our DFT code (8 atoms): 118 s on 16 vCPUs (AMD EPYC).", "melt and quench of the insulator on the channel with PET-MAD, 10 runs (251 atoms): 640 to 1,370 s each on 16 vCPUs (AMD EPYC, Intel Xeon).", "r²SCAN relaxation of the stack in our DFT code, 10 runs (251 atoms): 369 to 753 s each on 16 vCPUs (AMD EPYC, Intel Xeon).", "melt, quench and vibrations of the glass with PET-MAD, on its energy's gradient, 6 runs (114 atoms): 3,923 to 4,163 s each on 4 vCPUs (AMD EPYC).", "r²SCAN relaxation of the glass in our DFT code, 6 runs (114 atoms): 209 to 2,158 s each on 16 vCPUs (AMD EPYC, Intel Xeon).", "levels of the glass in our DFT code, once with HSE06 and twice with dielectric-dependent PBE0, 6 runs (114 atoms): 312 to 737 s each on 16 vCPUs (AMD EPYC, Intel Xeon)."]}